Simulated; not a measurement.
{"formula": "Y3ScO", "space_group": "Pm-3m", "property": "core-level shift in X-ray photoemission", "of": {"line": "Y 3d", "reference": "yttrium, in space group 194"}, "method": {"name": "r²SCAN without spin–orbit coupling, with a core electron lifted to the Fermi level on one atom in a supercell of 40 atoms, and the valence electrons relaxed (ΔSCF). Our own script subtracts the reference crystal's result", "program": "VASP 6.6.1", "known_error": "Our only tests on magnets were ten lines of Fe, Co, Ni, NiO, Co₃Sn₂S₂, CuBi₂O₄ and VN (to which r²SCAN gives moments), of which divalent Cu's lay 1.5 eV below the measured one, and the others from 0.7 below to 0.4 above, while in ionic oxides without moments most lines were about 1 eV too high."}, "notes": ["A positive shift is a higher binding energy than the reference's. The initial-state part is from the level's depth in the ground state, and the screening part is positive where the hole is screened less well than in the reference. Satellites, vibrations and surfaces are left out.", "The level's depth is from the crystal's own cell, and the screening part from two runs of the supercell with the same settings, with the hole and without. There the hole's atom is a species of its own, and the others may have softer PAW files.", "The reference was calculated at its measured structure.", "The remaining notes are on the crystal's structure and ground state.", "r²SCAN can give a metal moments that are too large, or that the real one lacks, and can choose the wrong order."], "caution": "The crystal's structure or ground state is in some doubt; see the notes after the results.", "values": {"binding_energy_from_the_fermi_level_eV": 155.71, "binding_energy_shift_eV": -0.09, "initial_state_part_eV": -0.09, "screening_part_eV": 0.0, "counted_from": "the Fermi level", "reference_counted_from": "the Fermi level"}, "structure": {"cell": {"a": 4.896}, "sites": [["Y", "3c", 0, 0.5, 0.5], ["Sc", "1a", 0, 0, 0], ["O", "1b", 0.5, 0.5, 0.5]], "relaxed_in": "r²SCAN", "starting_structure": "a calculated one from the Alexandria database"}, "ground_state": {"method": "r²SCAN", "program": "our DFT code", "energy_above_hull_meV_per_atom": 97, "magnetic_order": "antiferromagnetic"}, "notes_on_the_results": {"notes": ["The spins were started in the crystal's antiferromagnetic order. The reference, yttrium, is calculated with no moments allowed, so any shift includes what the moments themselves do.", "The remaining notes are on the crystal's structure and ground state.", "In its magnetic order, a distortion strains the crystal by up to 1.4%, which is averaged out in the structure that is given."]}, "run_times": {"this_property": ["VASP, r²SCAN ground state with its core levels, 2 runs: 54 s (2 atoms, 3,888 k-points) and 26 min (10 atoms, 384 k-points, spin-polarised) on 16 vCPUs (Intel Xeon).", "VASP, r²SCAN ΔSCF core-level binding energy from a ground state and a core-hole run, 2 runs: 9.4 min (36 atoms, 3×3×3 k-mesh) and 2.0 h (40 atoms, 32 k-points, spin-polarised) on 16 vCPUs (AMD EPYC).", "Together these used 42 vCPU-hours.", "Its runs, timed or not, include those on its reference."]}}